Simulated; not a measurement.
{"material": "amorphous C₈₇H₁₃ at 2.854 g/cm³", "family": "covalent amorphous films", "design": {"base": "C", "second": "H", "second_percent": 13, "third": null, "third_percent": 0, "fourth": null, "fourth_percent": 0, "packing": 89}, "nominal_atomic_percent": {"C": 87.0, "H": 13.0}, "method": "One cell of this glass, which learned potentials quenched from the melt and DFT then relaxed. One cell's values scatter about the glass's. Springs hindered gas molecules from forming while it was hot, and where there is Si they also hinder any O from bonding to C or H. The density is an input. So fast a quench leaves far more dangling bonds than a real film has, and the composition may really crystallise or unmix. VASP then calculated the cells in r²SCAN+rVV10 at one k-point, without spin. A cell counts as relaxed if no force is over 0.15 eV/Å. A learned potential proposes how the ions follow a strain or a field, and directions in which it slides are pinned. That can leave one cell's modulus a fifth too high. The moduli are Voigt's averages, an upper bound. Neighbours are counted within 0.4 Å of the sum of their covalent radii but not across four-membered rings, and their means are over the atoms other than hydrogen. The mean bond length averages each kind of bond's median, and leaves out bonds to hydrogen. The formation energy is from the elements' crystals and molecules, whose runs had their own cutoff and k-meshes, with no correction. The electrons' responses are plain r²SCAN's. The spectrum is of independent electrons on a finer mesh, with the empty bands raised by HSE06's shift. The index is at 633 nm, from ε∞ in a finite field, with that spectrum's dispersion. A defect's absorption can pull a cell's index below √ε∞.", "check_against_measurements": {"summary": "Against measurements on deposited films, at their measured densities, this method's mean error, and its root-mean-square error in a change, were: Young's modulus 15% high and 31% (9 cases, and 4 with no value); index 31% high and 76% (10 cases, and 7 with no value); dielectric constant κ 4% low and 23% (13 cases, and 1 with no value). Over amorphous materials of all sorts, they were 1% high and 2% for 50 bond lengths, and 1% high and 13% for 53 coordination numbers. The index did no better than predicting no change. No formation energy or thermal conductivity was compared.", "properties": {"Young's modulus": {"bar": "missed, with an error in a change of 31%, against a bar of 22% and 143% for predicting no change", "least_change_taken_as_resolved": "37%"}, "dielectric constant κ": {"bar": "missed, with an error in a change of 23%, against a bar of 15% and 40% for predicting no change", "least_change_taken_as_resolved": "27%"}, "mean bond length": {"bar": "missed, with an error in a change of 2.7% among films, against a bar of 2% and 22% for predicting no change", "least_change_taken_as_resolved": "4%"}, "mean coordination number": {"bar": "missed, with an error in a change of 13% (15% among films), against a bar of 10% and 69% for predicting no change", "least_change_taken_as_resolved": "17%"}}, "failed": {"refractive index": "an error in a change of 76%, against a bar of 3.5% and 18% for predicting no change"}}, "atoms_in_the_cell": {"C": 94, "H": 14}, "density_g_per_cm3": 2.854, "youngs_modulus_gpa": 576.554, "mean_coordination": 3.617, "mean_bond_length_angstrom": 1.506, "formation_energy_ev_per_atom": 0.513, "pressure_gpa": 13.101, "bulk_modulus_gpa": 309.695, "shear_modulus_gpa": 242.307, "hse06_gap_between_levels_at_gamma_ev": 0.484, "failures": ["It gave no response to a field. Its gap in r²SCAN is under 0.25 eV, which is too narrow for a finite field."], "structure_from_the_learned_potential": {"cubic_cell_side_angstrom": 8.729, "positions_angstrom": {"C": [[1.148, 7.39, 8.225], [3.475, 6.88, 3.932], [3.502, 2.136, 8.626], [4.717, 5.229, 2.553], [4.37, 2.531, 2.466], [7.837, 4.082, 0.622], [2.899, 1.482, 5.905], [4.762, 4.4, 0.012], [5.893, 0.752, 7.437], [0.171, 5.583, 6.866], [8.446, 0.748, 6.766], [6.557, 0.819, 1.419], [4.24, 1.852, 6.034], [8.094, 6.539, 4.693], [7.406, 7.429, 1.116], [6.39, 2.181, 0.893], [0.037, 6.788, 7.551], [4.674, 2.932, 8.151], [1.177, 2.858, 0.379], [7.363, 0.941, 2.649], [5.363, 1.003, 6.083], [4.78, 7.609, 1.744], [0.886, 4.447, 7.454], [7.521, 8.716, 0.428], [7.997, 5.474, 5.715], [7.238, 0.011, 7.571], [8.718, 8.52, 4.298], [2.565, 5.043, 1.283], [5.522, 5.02, 3.88], [3.582, 6.638, 8.379], [5.438, 5.153, 7.556], [5.663, 3.06, 1.945], [2.397, 7.019, 7.499], [4.253, 1.117, 2.35], [6.685, 6.368, 0.636], [7.293, 6.476, 3.394], [4.753, 6.718, 2.908], [2.067, 4.914, 4.623], [2.107, 2.596, 6.565], [5.985, 2.177, 8.139], [0.515, 4.251, 0.224], [3.267, 8.39, 4.01], [1.278, 8.429, 0.499], [7.6, 4.159, 5.172], [0.67, 3.085, 6.568], [3.557, 6.531, 5.43], [6.866, 4.291, 3.776], [7.358, 7.266, 7.213], [2.466, 4.302, 7.746], [4.721, 4.434, 4.962], [1.902, 1.457, 3.068], [2.304, 2.824, 8.145], [5.478, 4.483, 1.42], [8.419, 2.148, 7.318], [7.703, 7.468, 2.436], [6.617, 3.076, 3.116], [3.586, 7.528, 0.89], [2.46, 5.823, 3.502], [1.162, 5.071, 1.268], [1.268, 3.69, 4.149], [0.61, 7.2, 4.401], [2.555, 8.384, 1.257], [0.117, 3.248, 5.133], [2.767, 7.64, 6.16], [2.909, 0.486, 2.602], [7.625, 5.233, 2.677], [5.867, 6.918, 5.291], [2.74, 0.062, 5.429], [3.327, 4.902, 5.407], [4.797, 6.861, 6.088], [0.386, 5.449, 2.387], [8.064, 8.621, 3.077], [3.257, 4.847, 2.559], [7.172, 6.834, 5.818], [4.852, 6.554, 7.517], [7.055, 2.745, 7.207], [6.277, 6.391, 7.982], [6.891, 5.062, 1.303], [7.682, 2.776, 0.779], [5.215, 0.272, 1.865], [6.708, 3.548, 6.198], [0.045, 1.977, 0.169], [3.318, 3.334, 2.877], [3.311, 5.07, 0.031], [8.443, 0.774, 5.257], [5.401, 4.18, 6.303], [3.089, 3.891, 6.509], [7.418, 2.047, 3.455], [5.87, 6.511, 3.883], [1.175, 6.504, 3.105], [8.213, 2.0, 4.642], [2.157, 2.723, 3.437], [0.156, 0.568, 0.603], [4.372, 3.185, 6.738]], "H": [[1.398, 7.26, 2.359], [2.108, 6.075, 7.069], [0.638, 0.279, 7.091], [3.527, 1.121, 8.24], [4.298, 0.009, 4.118], [3.418, 2.074, 0.945], [1.544, 2.731, 1.382], [0.699, 4.142, 3.303], [5.72, 0.418, 5.259], [0.957, 1.037, 3.285], [4.585, 3.409, 4.615], [1.264, 7.137, 5.236], [5.163, 0.157, 8.008], [1.399, 5.428, 5.296]]}}, "structure_relaxed_by_dft": {"cubic_cell_side_angstrom": 8.729, "positions_angstrom": {"C": [[1.113, 7.365, 8.245], [3.473, 6.88, 3.892], [3.487, 2.13, 8.644], [4.704, 5.197, 2.57], [4.406, 2.479, 2.49], [7.801, 4.155, 0.605], [2.894, 1.467, 5.892], [4.743, 4.399, 0.022], [5.891, 0.743, 7.471], [0.15, 5.589, 6.852], [8.455, 0.739, 6.781], [6.614, 0.823, 1.407], [4.222, 1.811, 6.045], [8.079, 6.56, 4.719], [7.427, 7.462, 1.127], [6.4, 2.191, 0.897], [0.007, 6.792, 7.573], [4.665, 2.927, 8.171], [1.166, 2.9, 0.39], [7.396, 0.934, 2.663], [5.336, 0.915, 6.101], [4.937, 7.471, 1.602], [0.88, 4.458, 7.459], [7.568, 0.017, 0.422], [8.023, 5.465, 5.697], [7.243, 0.015, 7.591], [0.057, 8.526, 4.299], [2.552, 5.044, 1.298], [5.529, 5.021, 3.89], [3.553, 6.619, 8.343], [5.417, 5.171, 7.564], [5.672, 3.047, 1.956], [2.37, 6.999, 7.487], [4.323, 1.045, 2.317], [6.379, 6.553, 0.763], [7.278, 6.506, 3.409], [4.737, 6.692, 2.903], [2.07, 4.886, 4.614], [2.096, 2.611, 6.574], [5.981, 2.167, 8.144], [0.501, 4.293, 0.212], [3.268, 8.391, 3.979], [1.305, 8.433, 0.493], [7.603, 4.157, 5.166], [0.661, 3.085, 6.574], [3.536, 6.537, 5.405], [6.862, 4.289, 3.78], [7.315, 7.265, 7.256], [2.463, 4.307, 7.751], [4.726, 4.434, 4.974], [1.925, 1.411, 3.016], [2.296, 2.832, 8.149], [5.461, 4.471, 1.436], [8.421, 2.143, 7.322], [7.746, 7.483, 2.423], [6.632, 3.075, 3.124], [3.629, 7.505, 0.829], [2.451, 5.8, 3.493], [1.156, 5.104, 1.262], [1.267, 3.652, 4.136], [0.616, 7.179, 4.403], [2.622, 8.355, 1.235], [0.11, 3.237, 5.142], [2.729, 7.643, 6.14], [2.957, 0.447, 2.562], [7.617, 5.27, 2.66], [5.861, 6.953, 5.29], [2.69, 0.061, 5.399], [3.329, 4.898, 5.406], [4.763, 6.924, 6.072], [0.355, 5.479, 2.37], [8.16, 8.639, 3.063], [3.253, 4.805, 2.571], [7.145, 6.897, 5.821], [4.805, 6.555, 7.48], [7.053, 2.74, 7.204], [6.195, 6.451, 8.013], [6.823, 5.129, 1.318], [7.666, 2.834, 0.769], [5.289, 0.224, 1.788], [6.712, 3.566, 6.211], [0.046, 2.019, 0.185], [3.34, 3.277, 2.894], [3.301, 5.079, 0.032], [8.489, 0.76, 5.273], [5.4, 4.183, 6.321], [3.081, 3.885, 6.513], [7.452, 2.036, 3.46], [5.863, 6.516, 3.883], [1.169, 6.496, 3.117], [8.239, 1.979, 4.647], [2.168, 2.666, 3.447], [0.205, 0.601, 0.593], [4.372, 3.169, 6.753]], "H": [[1.377, 7.274, 2.391], [2.097, 6.062, 7.051], [0.642, 0.273, 7.128], [3.52, 1.121, 8.239], [4.305, 8.716, 4.14], [3.388, 2.046, 0.964], [1.529, 2.777, 1.397], [0.675, 4.059, 3.296], [5.86, 0.554, 5.23], [0.984, 0.952, 3.169], [4.612, 3.405, 4.625], [1.271, 7.092, 5.239], [5.17, 0.154, 8.067], [1.39, 5.379, 5.294]]}}, "run_times": ["melt and quenches on learned NEPs in LAMMPS, and an anneal on PET-MAD-S 1.6, 6 runs (108 to 109 atoms): 5,824 to 6,145 s each on 4 vCPUs (AMD EPYC).", "r²SCAN+rVV10 relaxation in VASP, 6 runs (108 to 109 atoms): 216 to 2,409 s each on 16 vCPUs (AMD EPYC, Intel Xeon).", "r²SCAN response to a field in VASP, 2 runs (108 to 109 atoms): 580 to 653 s each on 16 vCPUs (AMD EPYC, Intel Xeon).", "r²SCAN+rVV10 force constants in VASP, 2 runs (108 to 109 atoms): 316 to 394 s each on 16 vCPUs (Intel Xeon).", "r²SCAN+rVV10 elastic constants in VASP, 6 runs (108 to 109 atoms): 482 to 1,308 s each on 16 vCPUs (AMD EPYC, Intel Xeon).", "HSE06 levels in VASP, 4 runs (108 to 109 atoms): 65 to 335 s each on 16 vCPUs (AMD EPYC, Intel Xeon).", "r²SCAN optical spectrum in VASP, 4 runs (108 to 109 atoms): 216 to 392 s each on 16 vCPUs (AMD EPYC, Intel Xeon).", "r²SCAN response to a field in VASP, with no result, 2 runs: 39 to 65 s each on 16 vCPUs (AMD EPYC, Intel Xeon)."]}